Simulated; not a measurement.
{"formula": "Y10Al3Sb3", "space_group": "P-62m", "property": "relaxed structure and formation energy", "method": {"name": "r²SCAN", "program": "dft", "known_error": "On alloys and other crystals with few anions or none in our tests, it missed measured formation enthalpies by 0.05 eV per atom and volumes by 1.5% on average. Its competing phases and elements may have used any of our builds. Put on one zero, their energies agreed within 0.13 meV per atom in nine of ten, but about one magnetic run in fifty ended in another state."}, "notes": ["A learned potential took the relaxation's first steps, and DFT finished it. No distortion of lower symmetry was looked for, except any that an order of spins or orbitals brings, so the crystal may be unstable against one.", "The values with spin–orbit coupling rest on a further run, with no atom moved and the spins started along c. All the others leave it out.", "The hull is built from a list of measured and predicted phases of these elements, in the same method. Most of those were relaxed by a learned potential and then loosely by DFT, which in a few left the potential's cell as it was.", "In our tests the cohesive energies of 22 transition metals missed by 0.4 eV per atom on average, and a compound carries its elements' errors in proportion.", "The states at the Fermi level are averaged over about 0.1 eV.", "A label such as Y1 counts that element's sites, in the structure's order.", "The formation energy is relative to hcp Y (ferromagnetic in r²SCAN, unlike the real metal; the moments lower that metal by about 40 meV per Y atom), fcc Al and rhombohedral Sb.", "Our list of phases has no other structure of this formula, so none was compared."], "caution": "Some of these results are doubtful; see the notes after them.", "structure": {"cell": {"a": 8.852, "c": 6.527}, "sites": [["Y", "3f", 0.2394, 0, 0], ["Y", "3g", 0.7601, 0, 0.5], ["Y", "4h", "1/3", "2/3", 0.2422], ["Al", "3f", 0.6048, 0, 0], ["Sb", "3g", 0.3961, 0, 0.5]], "relaxed_in": "r²SCAN", "before_relaxation": {"source": "a guess, made by putting other elements into another crystal's structure, and relaxing or resizing it with learned potentials", "space_group": "P-62m", "cell": {"a": 8.871, "c": 6.505}, "sites": [["Y", "3f", 0.2422, 0, 0], ["Y", "3g", 0.7586, 0, 0.5], ["Y", "4h", "1/3", "2/3", 0.2414], ["Al", "3f", 0.6087, 0, 0], ["Sb", "3g", 0.3951, 0, 0.5]]}}, "values": {"formation_energy_eV_per_atom": -0.753, "energy_above_hull_meV_per_atom": 0, "cohesive_energy_eV_per_atom": 4.48, "band_gap_eV": 0.0, "states_at_fermi_level_per_eV_per_atom": 0.55, "unenhanced_sommerfeld_coefficient_mJ_per_K2_per_mol_of_atoms": 1.29, "density_g_per_cm3": 5.01, "volume_Å3_per_atom": 27.68, "magnetic_order": "ferromagnetic", "kind_of_order_is_decided_in_this_method": false, "net_moment_μB_per_formula_unit": 0.89, "formation_energy_with_spin_orbit_eV_per_atom": -0.753, "band_gap_with_spin_orbit_eV": 0.0, "states_at_fermi_level_with_spin_orbit_per_eV_per_atom": 0.55, "dimensions_of_bonding": 3, "is_polar": false, "nearest_neighbours_Å": {"Y–Al": 3.05, "Y–Sb": 3.06}, "neighbours": {"Y1": "3 Al (2 at 3.05 and 1 at 3.24 Å), 2 Sb at 3.55 Å and 10 Y (2 at 3.67, 4 at 3.79 and 4 at 3.89 Å)", "Y2": "3 Sb (2 at 3.06 and 1 at 3.22 Å), 2 Al at 3.54 Å and 10 Y (2 at 3.68, 4 at 3.83 and 4 at 3.89 Å)", "Y3": "3 Al at 3.14 Å, 8 Y (2 at 3.16 to 3.37 and 6 at 3.79 to 3.83 Å) and 3 Sb at 3.19 Å", "Al": "9 Y at 3.05 to 3.54 Å", "Sb": "9 Y at 3.06 to 3.55 Å"}, "shortest_distances_of_other_pairs_Å": {"Al–Sb": 3.75}, "lowest_mixture_of_other_formulas": [{"formula": "Y5Al2Sb", "space_group": "Cmcm", "share_of_atoms": 0.75, "formation_energy_eV_per_atom": -0.635, "structure_is_from": "our own calculations"}, {"formula": "Y5Sb3", "space_group": "P6_3/mcm", "share_of_atoms": 0.25, "formation_energy_eV_per_atom": -1.094, "structure_is_from": "the Materials Project"}], "energy_above_that_mixture_meV_per_atom": -3}, "notes_on_the_results": {"notes": ["The relaxed crystal is itself among the listed phases, one built by analogy with a form of Y₁₀Sn₃Sb₃.", "The magnetic order is undecided, since the lowest states are too close to rank with confidence. DFT often gives a metal weak moments that the real one lacks, so this one's may not be real."]}, "run_times": {"relaxation_and_ground_state": ["The learned potential PET-MAD, first guess at the structure, which DFT may not use (16 atoms): 12 s on 4 vCPUs (AMD EPYC).", "r²SCAN single point, 3 runs (16 atoms): from 16 s (150 k-points, light settings) to 80 s (36 k-points, spin-polarised) on 4 vCPUs (AMD EPYC), summing to 1.9 min.", "r²SCAN single point, 11 runs: from 14 s (16 atoms, 288 k-points) to 6.4 min (32 atoms, 108 k-points, spin-polarised, light settings) on 16 vCPUs (AMD EPYC), summing to 15 min.", "r²SCAN relaxation (16 atoms, 150 k-points, 5 steps): 18 s on 16 vCPUs (AMD EPYC).", "r²SCAN single point with band energies (16 atoms, 288 k-points, bands at 68 k-points, spin-polarised): 64 s on 16 vCPUs (AMD EPYC).", "r²SCAN single point with density of states (16 atoms, 80 k-points, 640-point k-mesh for the density of states, spin-polarised): 28 s on 16 vCPUs (AMD EPYC).", "r²SCAN+SOC single point with density of states (16 atoms, 80 k-points, 640-point k-mesh for the density of states): 97 s on 16 vCPUs (AMD EPYC).", "Together these used 4.9 vCPU-hours."]}}